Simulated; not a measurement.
{"formula": "KNaCd2Br6", "space_group": "R3", "property": "band gap", "method": {"name": "HSE06, without phonons or spin–orbit coupling, but for the values that name the coupling", "program": "dft", "known_error": "In our tests on 31 oxides and halides of Zn, Cd, Ga, In, Ge, Sn or Sb, HSE06's gap was nearly always narrower than the measured one, by 0.55 eV on average."}, "notes": ["Coordinates of k are in the reciprocal axes of the conventional cell."], "values": {"band_gap_eV": 3.04, "gap_type": "indirect", "valence_top_at": "zone-boundary point k = (0, 0.5, 1)", "conduction_bottom_at": "Γ", "least_direct_gap_eV": 3.07, "least_direct_gap_at": "Γ", "band_gap_with_spin_orbit_eV": 2.99}, "structure": {"cell": {"a": 7.432, "c": 18.813}, "sites": [["K", "3a", 0, 0, 0], ["Na", "3a", 0, 0, 0.4803], ["Cd", "3a", 0, 0, 0.2741], ["Cd", "3a", 0, 0, 0.7809], ["Br", "9b", 0.0062, 0.381, 0.5343], ["Br", "9b", 0.0109, 0.5942, 0.0363]], "relaxed_in": "r²SCAN+rVV10", "starting_structure": "a calculated one from the Alexandria database"}, "ground_state": {"method": "r²SCAN+rVV10", "program": "dft", "energy_above_hull_meV_per_atom": 57, "band_gap_eV": 2.5, "magnetic_order": "none"}, "notes_on_the_results": {"notes": ["The gap with spin–orbit coupling is HSE06's, less the 0.05 eV that the coupling takes from the gap in r²SCAN on this structure."]}, "run_times": {"this_property": ["HSE06 single point with band energies (10 atoms, 3×3×3 k-mesh, bands at 4 k-points): 23 s on 16 vCPUs (Intel Xeon).", "r²SCAN single point, 2 runs (10 atoms): 8 s (3×3×3 k-mesh) and 18 s (5×5×5 k-mesh) on 4 vCPUs (Intel Xeon).", "r²SCAN single point with band energies, 2 runs (10 atoms, 3×3×3 k-mesh): 16 s (bands at 18 k-points) and 24 s (bands at 41 k-points) on 4 vCPUs (Intel Xeon).", "r²SCAN+SOC single point with band energies (10 atoms, 3×3×3 k-mesh, with a search for the band edges over many further k-points): 25 s on 16 vCPUs (Intel Xeon).", "Together these used 17 vCPU-minutes.", "Of these, the runs added for a study of the band edges with spin–orbit coupling (methods run: r²SCAN, r²SCAN+SOC) used 11 vCPU-minutes.", "A calculation may also rest on runs that weren't added for it."]}}